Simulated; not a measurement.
{"material": "amorphous SiO₂/largely crystalline HfO₂ with an oxide layer of 50% Eu and 50% Rb", "family": "dipole layers between amorphous silica and largely crystalline hafnia", "design": {"dopant": "Eu", "codopant": "Rb", "share": 50}, "added_cations_1e14_per_cm2": {"Eu": 3.63, "Rb": 3.63}, "method": "Learned potentials made this structure. NEP89 quenched the two films, and PET-MAD relaxed them, and then, with every mass set to 25 u, melted the middle of the stack at 5000 K, held it at 3200 K for 4.5 ps, cooled it to 1400 K in 9 ps and then to 100 K, and relaxed it. r²SCAN in VASP at 420 eV (PAW, Γ point, dipole correction) then relaxed it for up to 12 steps, towards 0.12 eV/Å. Atoms tagged 0 stayed where the potentials put them, and those tagged 2 moved as one body. A threshold shift is the vacuum step of a blank, which is the same stack with a layer of HfO₂, less this stack's. The learned potential is poor for open 4f shells, so it melted Y in place of Eu, and only the DFT relaxation tells the two apart. There Eu is trivalent, with its 4f electrons held in the core, so their levels are left out of the gap. Our DFT code has no PAW file of Eu, Gd or Yb with 4f in the core, so VASP calculated these cells. The undoped ones are our DFT code's.", "check_against_measurements": "This method missed its check: for six elements, differences between mean shifts were 0.32 V off, where 0.25 was allowed and predicting no change gives 0.44. That supports a large change's direction, and not its size. The other quantities are unchecked. No measured shift was compared for Eu. No measured shift was compared for Rb.", "limits": "There is no silicon channel, gate metal or fixed charge, and the layer was put at the interface by hand. The potentials have no explicit long-range electrostatics. PET-MAD's energies favour large dipoles more than r²SCAN's do, so it probably exaggerates differences between layers. The slab's free faces can set its gap. The melt's height is fixed by an assumed volume for each oxide, which the added thickness mostly repeats.", "note": "This is one small glass. Its step scatters from glass to glass by 0.6 to 1.2 V, depending on the layer, so only the mean of many is a prediction. A state's shares are of its weight inside VASP's PAW spheres, and another division would give other shares.", "zero_of_the_shifts": "The blank only adds HfO₂ to HfO₂, which should shift nothing, yet its vacuum step lies 0.26 ± 0.05 V from that of the stack with no layer, for an unknown cause. So the zero of these shifts is unsure by about that much, and those from the blank were mostly more negative than the measured ones.", "threshold_shift_of_all_cells_V": {"mean": -1.35, "standard_error": 0.097, "cells": 124, "mean_from_the_stack_with_no_layer": -1.085}, "r2SCAN": {"vacuum_step_hafnia_less_silica_eV": 0.147, "slab_gap_eV": 3.987, "highest_filled_state_shares": {"O": 0.93, "Si": 0.0, "Hf": 0.05, "Rb": 0.0, "Eu": 0.02}, "lowest_empty_state_shares": {"O": 0.6, "Si": 0.33, "Hf": 0.03, "Rb": 0.03, "Eu": 0.02}, "threshold_shift_V": -1.442, "largest_force_left_eV_per_angstrom": 0.162, "dopants": {"Eu": {"effective_coordination_number": 5.75, "oxygen_bond_angstrom": 2.322, "share_of_its_oxygens_on_Si": 0.22, "share_of_its_oxygens_on_Hf": 0.83}, "Rb": {"effective_coordination_number": 6.66, "oxygen_bond_angstrom": 2.951, "share_of_its_oxygens_on_Si": 0.79, "share_of_its_oxygens_on_Hf": 0.25}}, "Si_O_Si_bridges": 44, "oxygens_on_one_Si": 8, "O_O_bonds": 0}, "structure_from_the_learned_potentials": {"cell_angstrom": [10.5, 10.5, 29.0], "elements": "O O Si O O O O Si O O O Si O O O Si O Si Si O O O O O O O Si O Si Si O O O Si O O Si O Si O Si O O O O Si O O Si O Si O O O O Si O O Si O O Si Si O O Si Si O Si Si O O O O Hf O O O O O O O O O Hf Hf O Hf Hf O O Hf O Hf O O O Hf O Hf Hf O O O O O O Hf Hf O O O Hf Hf O O Hf O Hf O O Hf O O O Hf O O O O Hf Hf O Hf O O O Hf O O O O Hf Hf O Rb O Eu O O O Rb O Eu Rb O Rb Eu Eu O", "tags": "1000100110000110010010110010011010101111100110011111001110000100111100112212111222122212111221121121212122212211121212112222122111122211211121211111111111111111", "positions_angstrom": [[8.452, 7.394, 10.146], [10.329, 9.98, 5.301], [3.38, 1.358, 6.004], [6.757, 5.049, 8.198], [0.628, 9.281, 9.845], [6.169, 8.656, 5.501], [4.841, 9.188, 7.683], [5.71, 1.364, 13.344], [2.256, 7.416, 10.709], [3.032, 5.545, 5.076], [8.821, 7.913, 5.377], [7.364, 7.682, 6.045], [7.902, 3.769, 6.229], [8.79, 9.796, 8.826], [3.416, 2.206, 10.518], [0.332, 0.782, 6.12], [10.494, 8.426, 7.41], [3.342, 2.572, 8.907], [10.331, 9.633, 8.499], [9.469, 2.91, 8.225], [10.051, 2.857, 10.699], [4.723, 3.605, 8.826], [4.466, 5.946, 9.715], [4.75, 0.349, 9.827], [10.488, 4.592, 6.521], [1.016, 7.548, 5.111], [0.227, 3.191, 9.285], [3.54, 8.05, 5.739], [9.413, 3.357, 6.665], [3.831, 7.028, 10.76], [8.408, 3.986, 12.394], [0.295, 0.471, 7.723], [1.653, 2.527, 8.93], [10.304, 8.426, 5.779], [4.478, 8.399, 10.281], [1.853, 0.997, 5.684], [1.548, 8.89, 11.138], [4.31, 6.731, 12.266], [3.75, 0.728, 11.075], [3.614, 4.472, 13.497], [9.715, 2.948, 12.342], [9.912, 2.078, 5.797], [6.963, 6.157, 5.741], [6.456, 4.506, 10.714], [0.703, 4.763, 8.997], [3.625, 4.202, 5.842], [1.872, 6.428, 7.242], [2.562, 10.167, 11.196], [7.923, 8.404, 9.096], [4.435, 0.772, 12.529], [5.608, 4.829, 9.374], [9.266, 1.477, 12.855], [3.558, 1.579, 7.611], [3.666, 2.724, 5.153], [0.48, 3.59, 13.01], [5.14, 9.4, 9.247], [5.45, 1.539, 14.898], [4.324, 0.111, 5.537], [2.386, 6.914, 5.758], [5.187, 4.408, 6.21], [7.48, 7.823, 7.644], [8.418, 0.454, 13.866], [4.714, 9.126, 6.082], [2.556, 3.998, 7.066], [0.857, 8.626, 12.536], [6.793, 4.143, 12.272], [4.585, 5.712, 13.542], [8.139, 1.219, 15.274], [6.7, 4.818, 6.587], [1.29, 4.928, 7.478], [6.191, 5.285, 13.26], [6.669, 9.288, 9.647], [6.389, 5.795, 23.859], [1.139, 8.549, 22.099], [0.152, 5.548, 16.795], [1.131, 5.821, 21.908], [9.977, 9.91, 20.105], [0.846, 4.145, 18.336], [2.744, 2.067, 19.691], [4.643, 8.551, 22.087], [4.642, 0.576, 21.902], [6.39, 0.545, 23.855], [4.476, 6.57, 14.919], [2.887, 5.796, 23.853], [9.892, 9.669, 22.396], [8.137, 1.832, 23.492], [7.564, 2.967, 17.272], [8.138, 7.081, 23.489], [1.335, 0.567, 19.751], [8.871, 5.528, 18.103], [10.38, 3.809, 15.853], [4.639, 1.834, 23.486], [4.638, 3.299, 22.097], [0.964, 5.481, 19.809], [6.658, 4.963, 19.965], [9.889, 8.234, 23.924], [10.228, 7.093, 20.136], [8.046, 3.301, 19.165], [6.387, 8.236, 23.911], [4.665, 5.27, 19.374], [4.639, 7.086, 23.481], [9.317, 1.795, 19.034], [6.387, 2.986, 23.92], [4.525, 3.654, 18.344], [1.135, 3.296, 22.096], [9.886, 5.792, 23.859], [8.145, 8.546, 22.099], [10.381, 8.328, 18.498], [9.884, 4.416, 22.389], [9.886, 2.984, 23.917], [6.318, 9.833, 20.303], [4.348, 6.613, 17.987], [3.077, 6.812, 16.361], [2.886, 4.417, 22.389], [7.48, 0.091, 17.625], [2.892, 8.235, 23.91], [6.345, 1.438, 16.707], [9.892, 0.543, 23.868], [2.299, 0.203, 16.598], [2.866, 4.89, 20.213], [2.886, 2.985, 23.916], [2.892, 9.668, 22.385], [8.145, 0.57, 21.911], [4.64, 5.821, 21.904], [2.602, 8.775, 15.907], [1.137, 1.832, 23.488], [2.893, 0.544, 23.853], [1.211, 1.504, 17.86], [6.746, 1.904, 19.688], [4.538, 0.759, 17.483], [2.584, 3.12, 17.848], [6.389, 4.417, 22.391], [8.135, 3.292, 22.096], [1.136, 7.083, 23.488], [1.362, 9.634, 18.195], [2.521, 4.837, 16.595], [8.136, 5.82, 21.907], [8.355, 6.415, 19.822], [1.22, 6.428, 15.221], [2.89, 9.981, 20.296], [1.134, 0.574, 21.907], [9.909, 7.71, 16.649], [6.396, 9.668, 22.386], [7.997, 0.064, 19.576], [6.945, 0.321, 13.088], [7.006, 8.099, 12.386], [2.658, 2.203, 15.989], [1.91, 3.816, 14.636], [6.127, 2.716, 12.549], [1.307, 6.74, 18.192], [9.638, 4.532, 20.32], [10.362, 6.094, 11.461], [0.617, 0.226, 15.577], [4.668, 0.908, 19.731], [7.445, 1.556, 9.926], [8.263, 8.243, 18.998], [6.976, 7.932, 16.545], [0.437, 8.641, 14.742], [9.77, 1.876, 16.689], [8.973, 9.47, 14.031]]}, "structure_after_r2SCAN": {"cell_angstrom": [10.5, 10.5, 29.0], "elements": "O O Si O O O O Si O O O Si O O O Si O Si Si O O O O O O O Si O Si Si O O O Si O O Si O Si O Si O O O O Si O O Si O Si O O O O Si O O Si O O Si Si O O Si Si O Si Si O O O O Hf O O O O O O O O O Hf Hf O Hf Hf O O Hf O Hf O O O Hf O Hf Hf O O O O O O Hf Hf O O O Hf Hf O O Hf O Hf O O Hf O O O Hf O O O O Hf Hf O Hf O O O Hf O O O O Hf Hf O Rb O Eu O O O Rb O Eu Rb O Rb Eu Eu O", "tags": "1000100110000110010010110010011010101111100110011111001110000100111100112212111222122212111221121121212122212211121212112222122111122211211121211111111111111111", "positions_angstrom": [[8.528, 7.318, 10.114], [10.329, 9.98, 5.301], [3.38, 1.358, 6.004], [6.757, 5.049, 8.198], [0.715, 9.278, 9.778], [6.169, 8.656, 5.501], [4.841, 9.188, 7.683], [5.753, 1.429, 13.296], [2.249, 7.354, 10.81], [3.032, 5.545, 5.076], [8.821, 7.913, 5.377], [7.364, 7.682, 6.045], [7.902, 3.769, 6.229], [8.792, 9.761, 8.87], [3.403, 2.168, 10.494], [0.332, 0.782, 6.12], [10.494, 8.426, 7.41], [3.35, 2.575, 8.903], [10.331, 9.633, 8.499], [9.469, 2.91, 8.225], [10.067, 2.864, 10.667], [4.723, 3.605, 8.826], [4.464, 5.926, 9.737], [4.855, 0.356, 9.867], [10.488, 4.592, 6.521], [1.016, 7.548, 5.111], [0.234, 3.209, 9.268], [3.54, 8.05, 5.739], [9.413, 3.357, 6.665], [3.848, 7.052, 10.748], [8.455, 3.977, 12.38], [0.295, 0.471, 7.723], [1.662, 2.552, 8.909], [10.304, 8.426, 5.779], [4.287, 8.416, 10.08], [1.853, 0.997, 5.684], [1.572, 8.882, 11.107], [4.518, 6.93, 12.205], [3.788, 0.715, 11.078], [3.726, 4.682, 13.312], [9.76, 2.945, 12.302], [9.912, 2.078, 5.797], [6.963, 6.157, 5.741], [6.514, 4.546, 10.69], [0.7, 4.781, 8.992], [3.625, 4.202, 5.842], [1.872, 6.428, 7.242], [2.626, 10.127, 11.198], [7.947, 8.343, 9.11], [4.453, 0.818, 12.537], [5.616, 4.828, 9.383], [9.309, 1.442, 12.702], [3.558, 1.579, 7.611], [3.666, 2.724, 5.153], [0.533, 3.571, 12.964], [5.159, 9.402, 9.237], [5.54, 1.681, 14.839], [4.324, 0.111, 5.537], [2.386, 6.914, 5.758], [5.187, 4.408, 6.21], [7.48, 7.823, 7.644], [8.442, 0.535, 13.788], [4.714, 9.126, 6.082], [2.556, 3.998, 7.066], [0.766, 8.688, 12.446], [6.847, 4.185, 12.247], [4.725, 5.888, 13.479], [8.198, 1.454, 15.099], [6.7, 4.818, 6.587], [1.29, 4.928, 7.478], [6.307, 5.362, 13.228], [6.653, 9.132, 9.703], [6.555, 6.169, 23.71], [1.305, 8.923, 21.95], [0.254, 5.814, 16.703], [1.296, 6.195, 21.759], [10.114, 10.25, 19.973], [0.995, 4.47, 18.221], [2.787, 2.448, 19.607], [4.808, 8.925, 21.938], [4.807, 0.95, 21.753], [6.555, 0.919, 23.706], [4.61, 6.75, 14.847], [3.052, 6.17, 23.704], [10.057, 10.043, 22.248], [8.303, 2.206, 23.343], [7.732, 3.258, 17.099], [8.304, 7.454, 23.34], [1.469, 0.885, 19.624], [8.959, 5.72, 17.992], [10.507, 4.095, 15.76], [4.805, 2.207, 23.337], [4.803, 3.673, 21.948], [1.147, 5.814, 19.678], [6.827, 5.272, 19.852], [10.054, 8.607, 23.775], [10.393, 7.402, 19.967], [8.276, 3.702, 18.97], [6.552, 8.61, 23.762], [4.839, 5.547, 19.283], [4.804, 7.46, 23.332], [9.533, 2.192, 18.926], [6.552, 3.36, 23.772], [4.667, 3.869, 18.346], [1.3, 3.67, 21.947], [10.052, 6.166, 23.71], [8.31, 8.92, 21.95], [10.491, 8.628, 18.374], [10.05, 4.789, 22.24], [10.051, 3.358, 23.768], [6.512, 10.226, 20.163], [4.527, 6.846, 17.874], [3.217, 7.036, 16.302], [3.051, 4.791, 22.24], [7.821, 0.455, 17.5], [3.058, 8.609, 23.761], [6.553, 1.701, 16.595], [10.058, 0.917, 23.719], [2.464, 0.454, 16.495], [3.03, 5.248, 20.082], [3.052, 3.359, 23.767], [3.058, 10.042, 22.236], [8.31, 0.944, 21.762], [4.806, 6.194, 21.755], [2.781, 9.002, 15.85], [1.303, 2.206, 23.339], [3.059, 0.918, 23.704], [1.393, 1.785, 17.721], [6.982, 2.287, 19.522], [4.787, 0.99, 17.369], [2.713, 3.411, 17.755], [6.554, 4.791, 22.242], [8.301, 3.666, 21.948], [1.301, 7.456, 23.339], [1.446, 9.938, 18.051], [2.728, 5.07, 16.506], [8.302, 6.194, 21.758], [8.513, 6.708, 19.708], [1.383, 6.627, 15.143], [3.034, 10.348, 20.148], [1.3, 0.948, 21.758], [10.012, 7.904, 16.559], [6.561, 10.042, 22.237], [8.171, 0.507, 19.496], [6.968, 0.365, 13.018], [7.206, 8.105, 12.428], [2.86, 2.439, 15.911], [2.048, 4.007, 14.535], [6.139, 2.766, 12.461], [1.467, 7.035, 18.028], [9.813, 4.894, 20.186], [10.388, 6.084, 11.537], [0.82, 0.476, 15.428], [4.833, 1.418, 19.601], [7.512, 1.498, 10.018], [8.418, 8.48, 18.85], [7.049, 8.26, 16.486], [0.574, 8.832, 14.686], [9.891, 2.092, 16.569], [8.986, 9.571, 14.075]]}, "run_times": ["melt and quench of 2 cells with the learned potential PET-MAD, 64 runs (160 atoms): 1,997 to 6,272 s each on 4 vCPUs (AMD EPYC, Intel Xeon).", "r²SCAN relaxation in VASP, 124 runs (160 atoms): 859 to 5,820 s each on 16 vCPUs (AMD EPYC, Intel Xeon).", "HSE06 single point in VASP, 4 runs (160 atoms): 1,174 to 1,704 s each on 16 vCPUs (AMD EPYC).", "r²SCAN relaxation in VASP, with no result as it passed its time limit: 24,004 s on 16 vCPUs (AMD EPYC)."]}